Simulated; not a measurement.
{"material": "Al0.67Sc0.33N with Y on 8.33% of the cation sites, as a (0001) film at +3% biaxial strain", "series": ["Wurtzites with 4 Y on cation sites, in a cell of 48 formula units, as a film at +3% strain: the host changes", "Al0.67Sc0.33N with 4 X on cation sites, in a cell of 48 formula units, as a film at +3% strain: the element X changes", "Al0.67Sc0.33N with 4 Y on cation sites, in a cell of 48 formula units, as a film: the strain changes", "Al0.67Sc0.33N with n Y on cation sites, in a cell of 48 formula units, as a film at +3% strain: the number n changes"], "method": "Plane-wave PAW DFT in our DFT code, with static nuclei, in a neutral periodic cell of 48 formula units, Al28Sc16Y4N48. Structures were searched with the learned potential PET-MAD, which also proposed the steps, and relaxed on r²SCAN+rVV10's forces at the k-point (¼, ¼, ¼). Values in r²SCAN, PBEsol and LDA are each relaxed again in that functional, on its own lattice, and HSE06's are single points on the r²SCAN+rVV10 structures. Energies, gaps and charges are taken on four k-points that include Γ, after a search for lower electronic states, which also tries spin in the main method, and in the others if the gap is narrow. A gap is between the last filled and the first empty level there, a defect's included. The smooth cutoff is centred at 570 eV, or 510 eV in HSE06. The film is a bulk cell with no surfaces, whose plane is held at this strain from the same composition's stress-free wurtzite phase (positive is tensile). Its height is free. The cations are in one fixed quasi-random arrangement. Coordinations are Hoppe's effective ones, with their weighted bond lengths. The layered structure is the wurtzite's own cell, relaxed with each column's mean buckling held at zero, so it needn't be a minimum. Two cells' levels are lined up by the mean electrostatic potential at their N atoms. There is no vibrational, surface or interface energy.", "known_errors": ["The checks against measurements give mean differences, for r²SCAN+rVV10 unless another method is named. Our marks were set beforehand. A value's is in brackets, and changes between compositions or stresses have to be within 50% of their size, with 80% going the right way.", "The lattice constant a, against AlScN and GaScN films: 0.8% off on 13 values (mark 1%); the changes are 31% off; 9 of 9 go the right way. This met our marks.", "The ratio c/a, against AlScN, AlBN, GaScN and ZnMgO films: 0.9% off on 20 values (mark 1.5%); the changes are 33% off; 12 of 12 go the right way. This met our marks.", "The HSE06 gap, against AlScN, AlBN, AlYN and ZnMgO films: 12% off on 13 values (mark 10%); the changes are 39% off; 7 of 8 go the right way. This missed our marks.", "The dopant's share past which rock salt is lower than wurtzite, against where it first appears in films: 33% off on 4 values (mark 25%). This missed our marks. It's 49% against 35 to 40% in AlScN, 37% against 58% in ZnMgO, and 19% against 30% in AlCrN.", "Other dopants weren't checked, nor the effects of vacancies or strain.", "VASP's r²SCAN+rVV10 differs by 1% on 7 energies (of 339 meV per formula unit on average).", "In undoped crystals, on 33 energies (of 350 meV per formula unit on average), the differences from the RPA are 3% for r²SCAN+rVV10, 5% for r²SCAN, 9% for PBEsol, 6% for LDA and 4% for HSE06.", "A doped cell's stress-free phases are searched twice, the second time harder. So a lower form may remain.", "Another quasi-random arrangement of the dopants changed 36 energies between phases by 5% on average, and 27 meV per formula unit at most."], "energy_over_the_wurtzite_phase_meV_per_formula_unit": {"layered hexagonal (held flat)": {"r²SCAN+rVV10": 76.5, "r²SCAN": 86.2, "PBEsol": 46.1, "LDA": 40.2, "HSE06": 75.2, "methods_agree_on_the_sign": "yes"}}, "lowest_of_these": {"r²SCAN+rVV10": "wurtzite", "r²SCAN": "wurtzite", "PBEsol": "wurtzite", "LDA": "wurtzite", "HSE06": "wurtzite"}, "changes": {"from": "Al0.67Sc0.33N with Y on 8.33% of the cation sites, as a (0001) film at 0% biaxial strain", "the layered hexagonal (held flat) phase's energy over the wurtzite phase's, in meV per formula unit": {"r²SCAN+rVV10": -146.5, "r²SCAN": -147.8, "PBEsol": -133.1, "LDA": -133.2, "HSE06": -144.8, "methods_agree_on_the_sign": "yes"}, "the wurtzite phase's gap, in eV": {"r²SCAN+rVV10": -0.73, "r²SCAN": -0.66, "PBEsol": -0.93, "LDA": -1.04, "HSE06": -0.75, "methods_agree_on_the_sign": "yes"}, "the wurtzite phase's last filled and first empty levels, in eV": {"HSE06": [0.51, -0.25]}}, "phases": {"wurtzite": {"search": "PET-MAD relaxed 17 starts, of which 17 kept this phase, and r²SCAN+rVV10 refined 1.", "r²SCAN+rVV10": {"a_A": 3.426, "c_A": 4.789, "c_over_a": 1.398, "mean_u": 0.4231, "least_and_most_buckling_of_a_column_A": [0.11, 0.51], "volume_per_cation_site_A3": 24.35, "by_element": {"Al": {"coordination": 3.9, "bond_A": 1.935, "bader_charge_e": 2.49}, "Sc": {"coordination": 4.2, "bond_A": 2.12, "bader_charge_e": 1.89}, "Y": {"coordination": 4.4, "bond_A": 2.252, "bader_charge_e": 1.97}, "N": {"coordination": 3.8, "bond_A": 1.997, "bader_charge_e": -2.24}}, "mean_stress_in_the_plane_GPa": 6.1}, "r²SCAN": {"a_A": 3.429, "c_A": 4.818}, "PBEsol": {"a_A": 3.433, "c_A": 4.719}, "LDA": {"a_A": 3.409, "c_A": 4.652}, "gap_eV": {"r²SCAN+rVV10": 2.76, "r²SCAN": 2.86, "PBEsol": 2.13, "LDA": 2.0, "HSE06": 3.58}}, "layered hexagonal (held flat)": {"r²SCAN+rVV10": {"a_A": 3.426, "c_A": 4.442, "c_over_a": 1.296, "mean_u": 0.5, "least_and_most_buckling_of_a_column_A": [0.0, 0.0], "volume_per_cation_site_A3": 22.58, "by_element": {"Al": {"coordination": 4.1, "bond_A": 1.948, "bader_charge_e": 2.5}, "Sc": {"coordination": 4.6, "bond_A": 2.102, "bader_charge_e": 1.87}, "Y": {"coordination": 4.8, "bond_A": 2.213, "bader_charge_e": 1.94}, "N": {"coordination": 4.2, "bond_A": 2.009, "bader_charge_e": -2.25}}, "mean_stress_in_the_plane_GPa": -7.1}, "r²SCAN": {"a_A": 3.429, "c_A": 4.456}, "PBEsol": {"a_A": 3.433, "c_A": 4.418}, "LDA": {"a_A": 3.409, "c_A": 4.373}, "gap_eV": {"r²SCAN+rVV10": 1.5, "r²SCAN": 1.53, "PBEsol": 1.1, "LDA": 1.03, "HSE06": 2.25}, "last_filled_and_first_empty_levels'_shifts_from_the_wurtzite_phase_eV": {"HSE06": [0.77, -0.56]}}}, "r²SCAN+rVV10_structure_of_the_wurtzite_phase": {"cell_A": [[10.279, 0.0, 0.0], [0.0, 11.869, 0.0], [0.0, 0.0, 9.578]], "fractional_positions": {"Al": "0.9986 0.0074 0.0072; 0.1654 0.2386 0.0120; 0.9977 0.1546 0.2550; 0.9942 0.0025 0.5051; 0.1527 0.2422 0.5002; 0.9959 0.1526 0.7566; 0.1591 0.9271 0.2561; 0.9940 0.5020 0.5100; 0.9950 0.6744 0.7551; 0.1588 0.9230 0.7548; 0.3362 0.1678 0.2664; 0.5086 0.4064 0.2699; 0.5124 0.2437 0.5052; 0.3380 0.4942 0.0221; 0.4991 0.7588 0.0040; 0.5095 0.9243 0.2591; 0.5125 0.7584 0.5066; 0.5010 0.9155 0.7512; 0.8379 0.2366 0.0110; 0.6665 0.1595 0.2581; 0.6705 0.9980 0.5097; 0.8340 0.2310 0.5009; 0.6742 0.1569 0.7522; 0.8291 0.9269 0.2604; 0.6719 0.5078 0.5020; 0.8300 0.7550 0.5168; 0.6660 0.6814 0.7523; 0.8379 0.9258 0.7486", "Sc": "0.1650 0.4019 0.2424; 0.0015 0.4926 0.9940; 0.1682 0.7587 0.9843; 0.1605 0.7577 0.5029; 0.3286 0.0019 0.0024; 0.4973 0.2492 0.9915; 0.3350 0.9954 0.4839; 0.3304 0.1584 0.7305; 0.5013 0.4173 0.7248; 0.3410 0.6791 0.2386; 0.3365 0.5028 0.4751; 0.3437 0.6726 0.7414; 0.6675 0.0013 0.9905; 0.8291 0.4027 0.2499; 0.8299 0.7688 0.9824; 0.6641 0.6776 0.2488", "Y": "0.1727 0.4096 0.7432; 0.9926 0.6743 0.2404; 0.8304 0.4016 0.7344; 0.6584 0.5038 0.9900", "N": "0.9953 0.9992 0.2061; 0.1657 0.2247 0.2125; 0.9954 0.1599 0.4501; 0.1492 0.4085 0.4715; 0.9997 0.9974 0.7012; 0.1464 0.2275 0.6951; 0.0019 0.1659 0.9580; 0.1808 0.4047 0.9912; 0.9963 0.4899 0.2100; 0.1741 0.7729 0.2108; 0.9839 0.6644 0.4780; 0.1484 0.9273 0.4530; 0.9993 0.5181 0.7175; 0.1558 0.7600 0.7285; 0.9962 0.6686 0.9641; 0.1516 0.9320 0.9532; 0.3375 0.0052 0.2327; 0.5022 0.2463 0.2203; 0.3352 0.1792 0.4688; 0.5195 0.4076 0.4722; 0.3315 0.9825 0.7079; 0.5188 0.2375 0.7056; 0.3209 0.1696 0.9509; 0.4768 0.4159 0.9459; 0.3494 0.4906 0.2298; 0.5025 0.7734 0.2018; 0.3471 0.6848 0.4669; 0.5200 0.9145 0.4565; 0.3402 0.5090 0.6872; 0.5158 0.7623 0.7024; 0.3458 0.6581 0.9780; 0.4932 0.9104 0.9483; 0.6664 0.0039 0.2115; 0.8329 0.2261 0.2107; 0.6683 0.1587 0.4566; 0.8327 0.4113 0.4796; 0.6658 0.9966 0.7118; 0.8361 0.2146 0.6955; 0.6788 0.1714 0.9501; 0.8370 0.3934 0.9748; 0.6563 0.4961 0.2269; 0.8199 0.7773 0.2008; 0.6718 0.6726 0.4684; 0.8328 0.9192 0.4632; 0.6636 0.5232 0.7115; 0.8330 0.7605 0.7195; 0.6541 0.6881 0.9541; 0.8472 0.9379 0.9438"}}, "run_times": ["one phase's search with PET-MAD, and its r²SCAN+rVV10 relaxations in our DFT code, 2 runs (96 atoms): 153 to 218 s each on 8 vCPUs (AMD EPYC).", "one phase's r²SCAN+rVV10 relaxations in our DFT code as a clamped film, with starts and steps from PET-MAD (96 atoms): 195 s on 8 vCPUs (Intel Xeon).", "one route's r²SCAN+rVV10 relaxations and elastic bands in our DFT code, with starts and steps from PET-MAD (96 atoms): 639 s on 8 vCPUs (Intel Xeon).", "r²SCAN+rVV10 single points in our DFT code, with a search for lower electronic states and Bader charges (96 atoms): 371 s on 8 vCPUs (AMD EPYC).", "the phases, bands and saddle relaxed again in r²SCAN, in our DFT code, with steps from PET-MAD (96 atoms): 1,208 s on 8 vCPUs (Intel Xeon).", "r²SCAN single points in our DFT code, with a search for lower electronic states (96 atoms): 170 s on 8 vCPUs (AMD EPYC).", "the phases, bands and saddle relaxed again in PBEsol, in our DFT code, with steps from PET-MAD (96 atoms): 382 s on 8 vCPUs (AMD EPYC).", "PBEsol single points in our DFT code, with a search for lower electronic states (96 atoms): 109 s on 8 vCPUs (Intel Xeon).", "the phases, bands and saddle relaxed again in LDA, in our DFT code, with steps from PET-MAD (96 atoms): 488 s on 8 vCPUs (AMD EPYC).", "LDA single points in our DFT code, with a search for lower electronic states (96 atoms): 89 s on 8 vCPUs (Intel Xeon).", "HSE06 single points in our DFT code, with a search for lower electronic states (96 atoms): 28 s on one H100."]}